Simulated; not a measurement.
{"step": "CH2CHCCH2* → CH2CCHCH* + H*", "face": "Ru(10-15)", "about": "Part of a network of reactions for the thermal atomic layer deposition of Ru on itself. The slab was cut from the crystal at rev-vdW-DF2's lattice (a = 2.711, c = 4.276 Å), and is 7.2 Å thick, with its lowest 50% of atoms held. It has narrow (0001) terraces, between steps of both close-packed sorts. In rev-vdW-DF2's tests of this slab with Cl, CO and an adatom, a finer k-mesh than the energies' moved an energy of adsorption by up to 0.01 eV (0.6%), a wider cell (where the site was the same) by 0.01 eV (0.6%), and more held layers by 0.13 eV (7.0%), where the percentages are of those energies' mean size.", "method": "Plane-wave PAW DFT in our DFT code. rev-vdW-DF2 made the structures and vibrations, from starts that learned potentials proposed, and r²SCAN+rVV10, optB88-vdW and RPBE are single points on those structures. optB88-vdW is close kin to rev-vdW-DF2, so their agreement shows little, and RPBE has no dispersion, so it binds large fragments too weakly. A star marks what is adsorbed. Each fragment is alone in its cell on a clean face, where a film that grows is crowded and rough. Energies are electronic, with no zero-point energy unless they say so. The slab is Ru80, with its lowest 40 atoms held, in a cell of 1.35 nm² by 22.5 Å, with a dipole correction. Its k-mesh is 2×2 shifted for structures and 3×3 for energies, which are extrapolated from a Gaussian smearing of 0.2 eV. Each energy had a search for lower electronic states. rev-vdW-DF2's also tested for a magnet, and the other methods have spin only where it found one. Wavenumbers are with the slab held still, so by the reduced mass the stretch of a bond to one of its atoms is too low, by up to about half where that atom is much the lighter. Reactants and products are each at their lowest found, and apart, from runs that aren't among those timed here. Atoms count as bonded within 1.22 times the sum of their covalent radii plus 0.1 Å, and hollows of different stacking aren't told apart.", "search": "The learned potential PET-MAD began 18 scans and 40 guesses with the bonds half made, and refined the lowest, which it also tried at 24 other places. Another learned potential climbed from 32 copies of the lowest tops. DFT tried 2 of the lowest paths, and a lower one may exist. Moves between sites and conformers are taken to be faster than the step. One calculator jumped between all these structures, which is the likely cause of any warning on its trajectory's energy.", "known_errors": ["Against 15 barriers of small molecules on Ru, Rh, Ir and NiAl, derived from measurements (three are those of functionals that match molecular beams, one of them RPBE), the mean absolute error was 0.41 eV (46% of the mean size) in rev-vdW-DF2, 0.50 (55%) in r²SCAN+rVV10, 0.35 (39%) in optB88-vdW and 0.16 (18%) in RPBE. On average rev-vdW-DF2 put the 7 from the gas 0.56 eV (77%) too low, the 5 splittings on the surface 0.29 eV (31%) too low and the 3 recombinations 0.28 eV (22%) too high. In rev-vdW-DF2, 29 differences between them of over 0.2 eV (0.87 on average) were 58% off, and 86% had the right sign. So rev-vdW-DF2 missed our pass mark (0.2 eV and 25%, with differences under 50% off and 85% right in sign). RPBE met it. Trends between faces are barely tested. No measured case had a halogen, a precursor or a large ligand, or was on Mo or a silicide.", "A random 162 steps were searched again on PET-MAD alone, about three times as hard and from another seed. In rev-vdW-DF2 its top was over 0.1 eV lower (about 14% of a typical barrier) in 24, and that much higher in 11. Only 10 of the lower ones were converged saddles that lead to the products, and those were at most 0.5 eV lower.", "As a test of the program alone, VASP made r²SCAN+rVV10 single points on the same structures for 1099 steps of smaller fragments without spin. Its barriers differed from our DFT code's by a mean 0.004 eV (0.6% of their mean size), and by at most 0.03."], "outcome": "The top is a saddle that was converged on DFT's forces, with a negative curvature along its mode. DFT relaxations from its two sides gave the structures before and after it. Those could stop at 0.05 eV/Å, so either may be a shelf and no true minimum.", "top_above_the_reactants_eV": {"rev-vdW-DF2": 0.31, "r²SCAN+rVV10": 0.28, "optB88-vdW": 0.39, "RPBE": 0.55, "range": "0.27 eV, 71% of their mean size (0.11 eV without RPBE)"}, "reaction_energy_eV": {"rev-vdW-DF2": -0.35, "r²SCAN+rVV10": -0.41, "optB88-vdW": -0.35, "RPBE": -0.17, "range": "0.24 eV, 75% of their mean size (0.06 eV without RPBE)", "signs": "agree"}, "rates": {"about": "By transition-state theory, at kT/h over the highest in free energy of the top and the two sides, with no tunnelling, diffusion or count of equivalent paths. Where two fragments meet, a constant is per site, and is to be multiplied by both coverages. The adsorbate's atoms vibrate harmonically on a rigid slab, with imaginary modes and those under 50 cm⁻¹ raised to that, which understates the entropy of what is loosely bound.", "°C": [200, 300, 400], "forward": {"rev-vdW-DF2_zero_point_change_to_the_top_eV": -0.15, "rev-vdW-DF2_prefactor_over_the_top_at_300_°C_per_s": "6.1e+12", "log10_rate_constant_per_s": {"rev-vdW-DF2": [10.9, 11.3, 11.6], "r²SCAN+rVV10": [11.3, 11.6, 11.9], "optB88-vdW": [10.2, 10.7, 11.1], "RPBE": [8.4, 9.2, 9.8], "range": [2.9, 2.4, 2.1], "range_without_RPBE": [1.1, 0.9, 0.8]}}, "backward": {"rev-vdW-DF2_zero_point_change_to_the_top_eV": -0.03, "rev-vdW-DF2_prefactor_over_the_top_at_300_°C_per_s": "6.2e+12", "log10_rate_constant_per_s": {"rev-vdW-DF2": [6.0, 7.2, 8.1], "r²SCAN+rVV10": [5.7, 7.0, 7.9], "optB88-vdW": [5.3, 6.6, 7.6], "RPBE": [5.4, 6.7, 7.6], "range": [0.7, 0.6, 0.5], "range_without_RPBE": [0.7, 0.6, 0.5]}}}, "in_rev-vdW-DF2": {"apart": {"CH2CHCCH2*": "C to 1 Ru (×2); C to 3 Ru; C to 2 Ru; H to 1 Ru", "CH2CCHCH*": "C to 2 Ru (×3)", "H*": "H to 2 Ru"}, "along_the_path": {"before": {"eV_against_the_top_on_the_structures_mesh": -0.14, "parting_C7–H9_Å": 1.16, "bonded": "C to 2 Ru (×3); C to 1 Ru; H to 1 Ru"}, "top": {"eV_against_the_top_on_the_structures_mesh": 0.0, "parting_C7–H9_Å": 1.52, "bonded": "C to 2 Ru (×3); C to 1 Ru; H to 1 Ru"}, "after": {"eV_against_the_top_on_the_structures_mesh": -0.11, "parting_C7–H9_Å": 2.0, "bonded": "C to 2 Ru (×3); C to 1 Ru; H to 3 Ru"}}, "at_the_top": {"bonds_to_the_slab_Å": {"C1–Ru(s)": [2.27, 2.42], "C4–Ru(s)": [2.08, 2.1], "C5–Ru(s)": [2.52], "C7–Ru(s)": [2.09, 2.2], "H9–Ru(s)": [1.79]}, "own_bonds_Å": {"C1–H2": 1.12, "C1–H3": 1.1, "C1–C4": 1.46, "C4–C5": 1.44, "C5–H6": 1.1, "C5–C7": 1.44, "C7–H8": 1.1}, "bader_charge_e": -0.83, "bader_charges_e": {"C1": -0.24, "H2": 0.03, "H3": 0.03, "C4": -0.27, "C5": -0.1, "H6": 0.04, "C7": -0.3, "H8": 0.05, "H9": -0.07}, "work_function_eV": {"clean": 4.87, "with_it": 4.57}, "d_band_centre_of_the_bonded_atoms_when_clean_eV": -1.4, "largest_move_of_a_slab_atom_Å": 0.11, "wavenumbers_cm-1": "741i 143 235 255 320 327 401 514 543 574 611 628 807 869 896 917 1033 1107 1168 1194 1325 1351 1364 2745 2978 2986 3004", "structure_Å": "C1 0.00 0.00 1.27; H2 -0.45 -1.00 1.06; H3 0.34 0.10 2.31; C4 -0.68 1.14 0.65; C5 -0.53 2.42 1.29; H6 -0.21 2.42 2.34; C7 -0.96 3.68 0.75; H8 -1.24 4.46 1.46; H9 -2.34 3.56 0.13; Ru(s) 1.25 1.30 -0.12; Ru(s) 1.46 -1.37 -0.10; Ru(s) -1.15 1.04 -1.40; Ru(s) -1.43 3.77 -1.40; Ru(s) 0.90 4.01 -0.15"}}, "run_times": ["a search for a fragment's poses with the learned potential PET-MAD (89 atoms): 993 s on 16 vCPUs (Intel Xeon).", "a search for a step's saddles with the learned potential PET-MAD (89 atoms): 1,188 s on 16 vCPUs (Intel Xeon).", "rev-vdW-DF2 search for a saddle and its ends in our DFT code, with the learned potential PET-MAD choosing the steps (89 atoms): 701 s on 16 vCPUs (Intel Xeon).", "rev-vdW-DF2 relaxation of a slab in our DFT code (80 atoms): 45 s on 16 vCPUs (AMD EPYC).", "rev-vdW-DF2 single point on a slab in our DFT code, with a search for lower electronic states, 3 runs (80 to 89 atoms): 29 to 807 s each on 16 vCPUs (AMD EPYC, Intel Xeon).", "r²SCAN+rVV10 single point on a slab in our DFT code, with a search for lower electronic states, 2 runs (80 to 89 atoms): 156 to 208 s each on 16 vCPUs (AMD EPYC).", "optB88-vdW single point on a slab in our DFT code, with a search for lower electronic states, 2 runs (80 to 89 atoms): 54 to 199 s each on 16 vCPUs (AMD EPYC, Intel Xeon).", "RPBE single point on a slab in our DFT code, with a search for lower electronic states, 2 runs (80 to 89 atoms): 37 to 76 s each on 16 vCPUs (AMD EPYC, Intel Xeon).", "searches for saddles and their ends with a learned potential, and not DFT (89 atoms): 16 s on one shared H100.", "rev-vdW-DF2 force constants of an adsorbate by finite differences in our DFT code, 2 runs (89 atoms): 964 to 1,014 s each on 16 vCPUs (AMD EPYC, Intel Xeon)."]}